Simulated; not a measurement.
{"formula": "CoAl3", "space_group": "C2/m", "property": "orbital make-up of the electronic states", "method": {"name": "r²SCAN, with Löwdin's projections of the states", "program": "our DFT code", "known_error": "In our tests on 61 crystals, our DFT code and VASP agreed within 0.05 eV on a centre and 1 point on a share nine times in ten, but another choice of orbitals often changes a share by 10 to 60% of itself, and typically moves a centre by 0.1 eV, or by 0.3 for an early metal's d and 0.7 for a metal's p."}, "notes": ["Our DFT code projects the states on free atoms' orbitals, made orthogonal by Löwdin's method, and our own script averages over energy, so counts and shares are approximate.", "A shell's centre is the mean energy of the middle 80% of its filled states, over all its element's atoms, and its marks are the means around their 10% and 90% points. Its count includes its share of the bonds, so a formally empty shell has one too.", "Energies are from the Fermi level, and states are counted down to −12 eV, or −17 for Al 3p. A shell may have gaps between its marks, so its centre is a mean and needn't be a level. Weight in a distant band can pull a mark far out, and the centre too.", "Densities of states are of both spins, and are converged to about 5%, except beside narrow peaks and in dips. Those at the Fermi level are averaged over about 0.1 eV, so beside a steep edge they take in its tail.", "The rest of the states lies in shells that aren't named, such as most elements' outer s, or in no orbital, as between the atoms. Most metals' empty p shells aren't projected on, so their neighbours' counts and shares take in part of that weight.", "The remaining notes are on the crystal's structure and ground state.", "r²SCAN puts the magnetic metals Cr, Fe and Co too low in energy beside many of their compounds, so one that has been made can seem unstable, most of all where that element is among its competing phases."], "structure": {"cell": {"a": 16.84, "b": 4.053, "c": 7.431, "beta": 115.94}, "sites": [["Co", "4i", 0.012, 0, 0.3219], ["Co", "4i", 0.2835, 0, 0.7773], ["Al", "2a", 0, 0, 0], ["Al", "2d", 0, 0.5, 0.5], ["Al", "4i", 0.1285, 0, 0.6616], ["Al", "4i", 0.2, 0, 0.3986], ["Al", "4i", 0.2439, 0, 0.0982], ["Al", "4i", 0.4088, 0, 0.1017], ["Al", "4i", 0.414, 0, 0.7288]], "relaxed_in": "r²SCAN", "starting_structure": "a calculated one from the Alexandria database"}, "values": {"filled_shells": {"Co 3d": {"electrons_per_atom": 8.1, "centre_eV": -1.93, "lower_mark_eV": -3.5, "upper_mark_eV": -0.9}, "Al 3p": {"electrons_per_atom": 2.2, "centre_eV": -4.04, "lower_mark_eV": -8.3, "upper_mark_eV": -1.0}}, "states_at_the_fermi_level_per_eV_per_atom": 0.24, "mean_states_per_eV_per_atom_in_ranges_from_the_fermi_level": {"−1.5 to 0 eV": 0.62, "−0.3 to 0 eV": 0.27, "0 to 0.3 eV": 0.22, "0 to 1.5 eV": 0.25}, "shares_at_the_fermi_level_percent": {"Co 3d": 44, "Al 3p": 43, "the rest": 12}, "states_at_the_fermi_level_per_eV_per_atom_of_its_element": {"Co 3d": 0.42, "Al 3p": 0.14}}, "ground_state": {"method": "r²SCAN", "program": "our DFT code", "energy_above_hull_meV_per_atom": 1, "magnetic_order": "none"}, "notes_on_the_results": {"notes": ["Within 1.5 eV of the Fermi level the density of states, per eV and atom and averaged over about 0.1 eV, is highest (1.38) at the lower end of that range. Within 1.5 eV of the Fermi level it is lowest (0.18) at +0.75 eV."]}, "run_times": {"this_property": ["Our DFT code, r²SCAN single point with density of states (16 atoms, 486 k-points, 2,890-point k-mesh for the density of states): 73 s on 16 vCPUs (AMD EPYC)."]}}